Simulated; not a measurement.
{"formula": "SrAgP", "space_group": "P-6m2", "property": "Bader charges", "method": {"name": "r²SCAN, with Bader's analysis of the density", "program": "our DFT code", "known_error": "In our tests on over 100 crystals, our DFT code's and VASP's mean charges of an element differed by 0.01 e in the median, and by about 0.3 e at most, in perchlorates, where our DFT code's match a calculation with all the electrons."}, "notes": ["A Bader charge is not an oxidation state: in a salt it's usually smaller, and in an alloy it also counts how the atoms share the space.", "Our own script averages the atoms' charges, and gives any maximum of the density on a bond between two like atoms of a non-metal or metalloid to those atoms.", "Electrons between the atoms, as in an electride, count as an atom's unless the density has a maximum there."], "values": {"mean_charges_e": {"Sr": 1.46, "Ag": -0.26, "P": -1.2}, "mean_basin_volumes_Å3": {"Sr": 19.1, "Ag": 23.7, "P": 28.0}}, "structure": {"cell": {"a": 4.364, "c": 4.296}, "sites": [["Sr", "1a", 0, 0, 0], ["Ag", "1d", "1/3", "2/3", 0.5], ["P", "1f", "2/3", "1/3", 0.5]], "relaxed_in": "r²SCAN", "starting_structure": "a calculated one from the Alexandria database"}, "ground_state": {"method": "r²SCAN", "program": "our DFT code", "energy_above_hull_meV_per_atom": 45, "magnetic_order": "none"}, "notes_on_the_results": {"notes": ["The remaining notes are on the crystal's structure and ground state.", "The crystal lies 45 meV per atom above another structure of this formula, a measured one (COD 7209350) in space group P6_3/mmc."]}, "run_times": {"this_property": ["Our DFT code, r²SCAN single point with Bader charges (3 atoms, 3,600 k-points): 17 s on 4 vCPUs (Intel Xeon)."]}}